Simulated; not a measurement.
{"formula": "Y3Ni2Al9", "space_group": "Immm", "property": "orbital make-up of the electronic states", "method": {"name": "r²SCAN, with Löwdin's projections of the states", "program": "our DFT code", "known_error": "In our tests on 61 crystals, our DFT code and VASP agreed within 0.05 eV on a centre and 1 point on a share nine times in ten, but another choice of orbitals often changes a share by 10 to 60% of itself, and typically moves a centre by 0.1 eV, or by 0.3 for an early metal's d and 0.7 for a metal's p."}, "notes": ["Our DFT code projects the states on free atoms' orbitals, made orthogonal by Löwdin's method, and our own script averages over energy, so counts and shares are approximate.", "A shell's centre is the mean energy of the middle 80% of its filled states, over all its element's atoms, and its marks are the means around their 10% and 90% points. Its count includes its share of the bonds, so a formally empty shell has one too.", "Energies are from the Fermi level, and states are counted down to −12 eV, or −17 for Y 4d and Al 3p. A shell may have gaps between its marks, so its centre is a mean and needn't be a level. Weight in a distant band can pull a mark far out, and the centre too.", "Densities of states are of both spins, and are converged to about 5%, except beside narrow peaks and in dips. Those at the Fermi level are averaged over about 0.1 eV, so beside a steep edge they take in its tail.", "The rest of the states lies in shells that aren't named, such as most elements' outer s, or in no orbital, as between the atoms. Most metals' empty p shells aren't projected on, so their neighbours' counts and shares take in part of that weight.", "The d shell of Y is wide enough to take in part of the neighbours' states, so its weight in the filled states and at the Fermi level can be too high."], "values": {"filled_shells": {"Y 4d": {"electrons_per_atom": 2.3, "centre_eV": -2.12, "lower_mark_eV": -5.9, "upper_mark_eV": -0.3}, "Ni 3d": {"electrons_per_atom": 8.9, "centre_eV": -2.06, "lower_mark_eV": -3.2, "upper_mark_eV": -1.0}, "Al 3p": {"electrons_per_atom": 2.3, "centre_eV": -3.13, "lower_mark_eV": -6.9, "upper_mark_eV": -0.8}}, "states_at_the_fermi_level_per_eV_per_atom": 0.37, "mean_states_per_eV_per_atom_in_ranges_from_the_fermi_level": {"−1.5 to 0 eV": 0.6, "−0.3 to 0 eV": 0.42, "0 to 0.3 eV": 0.29, "0 to 1.5 eV": 0.3}, "shares_at_the_fermi_level_percent": {"Y 4d": 41, "Al 3p": 34, "Ni 3d": 14, "the rest": 12}, "states_at_the_fermi_level_per_eV_per_atom_of_its_element": {"Y 4d": 0.7, "Ni 3d": 0.35, "Al 3p": 0.2}}, "structure": {"cell": {"a": 4.201, "b": 9.894, "c": 12.108}, "sites": [["Y", "2a", 0, 0, 0], ["Y", "4i", 0, 0, 0.3127], ["Ni", "4h", 0, 0.2118, 0.5], ["Al", "2d", 0.5, 0, 0.5], ["Al", "8l", 0, 0.2815, 0.1198], ["Al", "8l", 0, 0.3646, 0.3422]], "relaxed_in": "r²SCAN", "starting_structure": "a calculated one from the Alexandria database"}, "ground_state": {"method": "r²SCAN", "program": "our DFT code", "energy_above_hull_meV_per_atom": 53, "magnetic_order": "none"}, "notes_on_the_results": {"notes": ["Within 1.5 eV of the Fermi level the density of states, per eV and atom and averaged over about 0.1 eV, is highest (0.93) at the lower end of that range. Within 1.5 eV of the Fermi level it is lowest (0.24) at +0.50 eV."]}, "run_times": {"this_property": ["Our DFT code, r²SCAN single point with density of states (14 atoms, 9×9×9 k-mesh, 17×17×17 k-mesh for the density of states): 78 s on 16 vCPUs (AMD EPYC)."]}}